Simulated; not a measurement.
{"formula": "BaAg2TiSe3S", "space_group": "P1", "property": "infrared spectrum", "method": {"name": "r²SCAN+rVV10, from the harmonic vibrations at Γ and the Born charges, with the response to a field in r²SCAN", "program": "dft", "known_error": "In our tests of r²SCAN on 200 measured infrared and Raman lines of 41 crystals, half of the frequencies were within 1.6% and nine in ten within 7%, soft ones worst, but no intensity was compared with a measurement."}, "notes": ["By symmetry, the optical modes are 21A, seen in both Raman and infrared spectra.", "Only a few kinds of bond are examined in naming a mode's motion, so it may also stretch others.", "The lines are at their harmonic, transverse frequencies. Stability away from Γ wasn't calculated. Intensities are areas, averaged over directions and for a mole of the formula as it's written. A relative one has the largest as 100. Only the main shares of the kinetic energy are given.", "The remaining notes are on the crystal's structure and ground state.", "r²SCAN+rVV10 puts Cu's and Ag's filled d levels too high, so such a compound's gap is typically 0.6 to 1.1 eV too narrow, and can close."], "caution": "The crystal's structure or ground state is in some doubt; see the notes after the results.", "values": {"infrared_active_lines": 21, "strongest_line_cm-1": 415, "its_intensity_km_per_mol": 797, "total_intensity_km_per_mol": 2125, "highest_polar_longitudinal_frequency_cm-1": 444, "lines": [{"frequency_cm-1": 31, "symmetry": "A", "relative_intensity": 2, "raman_active": true, "kinetic_energy": "Ag 64%, Se 21%"}, {"frequency_cm-1": 40, "symmetry": "A", "relative_intensity": 0, "raman_active": true, "kinetic_energy": "Ba 44%, Ag 28%, Se 26%"}, {"frequency_cm-1": 54, "symmetry": "A", "relative_intensity": 0, "raman_active": true, "kinetic_energy": "Ag 56%, Ba 23%, Se 16%"}, {"frequency_cm-1": 59, "symmetry": "A", "relative_intensity": 1, "raman_active": true, "kinetic_energy": "Ag 73%, Se 16%"}, {"frequency_cm-1": 71, "symmetry": "A", "relative_intensity": 6, "raman_active": true, "kinetic_energy": "Ag 51%, Ba 24%, Se 20%"}, {"frequency_cm-1": 85, "symmetry": "A", "relative_intensity": 8, "raman_active": true, "kinetic_energy": "Se 38%, Ag 32%, Ba 16%"}, {"frequency_cm-1": 94, "symmetry": "A", "relative_intensity": 2, "raman_active": true, "kinetic_energy": "Ag 58%, Se 29%"}, {"frequency_cm-1": 97, "symmetry": "A", "relative_intensity": 13, "raman_active": true, "kinetic_energy": "Se 37%, Ba 35%, Ag 15%"}, {"frequency_cm-1": 104, "symmetry": "A", "relative_intensity": 8, "raman_active": true, "kinetic_energy": "Se 51%, Ba 41%"}, {"frequency_cm-1": 108, "symmetry": "A", "relative_intensity": 2, "raman_active": true, "kinetic_energy": "Se 82%"}, {"frequency_cm-1": 114, "symmetry": "A", "relative_intensity": 8, "raman_active": true, "kinetic_energy": "Se 45%, Ba 24%"}, {"frequency_cm-1": 129, "symmetry": "A", "relative_intensity": 0, "raman_active": true, "kinetic_energy": "Se 40%, S 33%"}, {"frequency_cm-1": 143, "symmetry": "A", "relative_intensity": 3, "raman_active": true, "kinetic_energy": "Se 46%, S 40%"}, {"frequency_cm-1": 150, "symmetry": "A", "relative_intensity": 1, "raman_active": true, "kinetic_energy": "Se 93%"}, {"frequency_cm-1": 164, "symmetry": "A", "relative_intensity": 0, "raman_active": true, "kinetic_energy": "Se 61%, Ag 28%"}, {"frequency_cm-1": 193, "symmetry": "A", "relative_intensity": 4, "raman_active": true, "kinetic_energy": "Se 55%, Ag 33%"}, {"frequency_cm-1": 244, "symmetry": "A", "relative_intensity": 1, "raman_active": true, "kinetic_energy": "Se 62%, S 19%, Ti 17%"}, {"frequency_cm-1": 258, "symmetry": "A", "relative_intensity": 4, "raman_active": true, "kinetic_energy": "S 81%"}, {"frequency_cm-1": 308, "symmetry": "A", "relative_intensity": 59, "raman_active": true, "kinetic_energy": "Ti 73%, Se 26%", "motion": "stretches Ti–Se"}, {"frequency_cm-1": 324, "symmetry": "A", "relative_intensity": 44, "raman_active": true, "kinetic_energy": "Ti 74%, Se 26%", "motion": "stretches Ti–Se"}, {"frequency_cm-1": 415, "symmetry": "A", "relative_intensity": 100, "raman_active": true, "kinetic_energy": "S 54%, Ti 45%", "motion": "stretches Ti–S"}]}, "structure": {"cell": {"a": 6.347, "b": 6.48, "c": 6.613, "alpha": 100.71, "beta": 117.88, "gamma": 108.89}, "sites": [["Ag", "1a", 0, 0, 0], ["Ag", "1a", -0.0016, 0.2617, 0.3967], ["Ba", "1a", 0.4506, 0.6721, 0.1869], ["Ti", "1a", 0.5043, 0.1994, 0.7083], ["Se", "1a", 0.0937, 0.8531, 0.358], ["Se", "1a", 0.5107, 0.1739, 0.0706], ["Se", "1a", 0.5063, 0.5663, 0.6892], ["S", "1a", 0.8647, 0.2025, 0.7171]], "relaxed_in": "r²SCAN+rVV10", "starting_structure": "a calculated one from the Open Quantum Materials Database"}, "ground_state": {"method": "r²SCAN+rVV10", "program": "dft", "energy_above_hull_meV_per_atom": 47, "magnetic_order": "none"}, "notes_on_the_results": {"notes": ["The Born charges, as means over directions and each element's atoms, are 1.00 for Ag, 2.82 for Ba, 3.40 for Ti, −2.00 for Se and −2.22 for S. A line's dipole needn't follow from the mean Born charges, since their principal values run from 0.73 to 1.51 for Ag, from 2.74 to 4.02 for Ti, from −3.66 to −0.96 for Se and from −4.05 to −1.15 for S.", "The remaining notes are on the crystal's structure and ground state.", "The crystal's relaxation moved far from the starting structure."]}, "run_times": {"this_property": ["r²SCAN+rVV10 finite-difference Γ-point phonons with their ground state (8 atoms, 6×6×6 k-mesh): 5.0 min on 16 vCPUs (AMD EPYC).", "r²SCAN DFPT permittivity and Born charges with their ground state (8 atoms, 6×6×6 k-mesh, further k-points of its own for the field's response): 2.6 min on 16 vCPUs (Intel Xeon).", "Together these used 2.0 vCPU-hours."]}}